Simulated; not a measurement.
{"formula": "Cu13P2", "space_group": "P-1", "property": "plasma frequency and Fermi velocity", "method": {"name": "r²SCAN", "program": "The DFT code and BoltzTraP2 26.3.1", "known_error": "In our tests on 28 metals, its plasma frequencies missed the measured ones by 13% in the median and were mostly too high, most of all in the magnets Fe and FeSn, at 1.7 and 2.6 times the measured."}, "notes": ["BoltzTraP2 interpolated the bands from 4537 irreducible k-points. The sums over the Fermi surface are at 300 K, without spin–orbit coupling. The plasma frequency is Drude's, unscreened. All electrons are taken to have one mean free path λ, which isn't calculated. Correlations that make electrons heavier are left out."], "values": {"plasma_frequency_eV": 3.69, "rms_fermi_velocity_1e5_m_per_s": 5.25, "resistivity_times_mean_free_path_1e-16_ohm_m2": 20.7, "lowest_plasma_frequency_eV": 3.15, "highest_plasma_frequency_eV": 4.32, "resistivity_times_mean_free_path_along_best_axis_1e-16_ohm_m2": 15.7, "resistivity_times_mean_free_path_along_worst_axis_1e-16_ohm_m2": 26.9}, "structure": {"cell": {"a": 4.859, "b": 6.136, "c": 6.656, "alpha": 66.02, "beta": 86.76, "gamma": 80.21}, "sites": [["Cu", "1a", 0, 0, 0], ["Cu", "2i", 0.0425, 0.5062, 0.6972], ["Cu", "2i", 0.2472, 0.9907, 0.6179], ["Cu", "2i", 0.2617, 0.6114, 0.9677], ["Cu", "2i", 0.2568, 0.1776, 0.1967], ["Cu", "2i", 0.4466, 0.1942, 0.8476], ["Cu", "2i", 0.4641, 0.3832, 0.3866], ["P", "2i", 0.1699, 0.7789, 0.3593]], "relaxed_in": "r²SCAN", "starting_structure": "a calculated one from the Alexandria database"}, "ground_state": {"method": "r²SCAN", "program": "dft", "energy_above_hull_meV_per_atom": 66, "magnetic_order": "none"}, "notes_on_the_results": {"notes": ["The plasma frequency is 4.32 eV at 21° from b, 3.49 at 11° from a and 3.15 at 16° from the normal to the ab plane, with a root mean square of 3.69. On their own k-mesh, these sums have 0.22 states per eV and atom at the Fermi level.", "The resistivity times λ is 15.7 × 10⁻¹⁶ Ω m² at 18° from b, 22.8 at 9° from a and 26.9 at 13° from the normal to the ab plane, with a harmonic mean of 20.7."]}, "run_times": {"this_property": ["r²SCAN single point with band energies, 17 runs (15 atoms, 280 k-points): from 38 s to 1.7 min (both of those: bands at 567 k-points) on 16 vCPUs, summing to 18 min.", "BoltzTraP2, band interpolation and Boltzmann transport, 3 runs (15 atoms, 5 bands): from 3 s (211 irreducible k-points) to 14 s (1,691 irreducible k-points) on 4 vCPUs (AMD EPYC), summing to 22 s.", "BoltzTraP2, band interpolation and Boltzmann transport (15 atoms, 5 bands, 4,537 irreducible k-points): 50 s on 32 vCPUs (AMD EPYC).", "Together these used 5.4 vCPU-hours."]}}